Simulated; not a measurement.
{"formula": "Mn2Mo3O8", "space_group": "P6_3mc", "property": "relaxed structure and ground state", "method": {"name": "HSEsol", "program": "dft", "in_general": "The crystal is relaxed with density functional theory in a plane-wave PAW code, using HSEsol, a hybrid of PBEsol with a quarter of exact exchange at short range, with spin. DFT starts from a learned potential's guess (PET-MAD or PET-OMat) where that lies near the starting structure, and from the starting structure too where the guess goes far. A few collinear magnetic orders are tried wherever a moment survives, and the relaxation keeps the starting symmetry unless such an order lowers it. All this is at 0 K, for perfectly ordered crystals, without zero-point energy, spin–orbit coupling, a Hubbard U or long-range dispersion forces. Here r²SCAN relaxes each crystal first and searches its magnetic orders. HSEsol then relaxes it again on a coarser k-mesh, and its energy is corrected to the usual mesh by the change that r²SCAN shows between the two. In HSE06, where we tested it, that leaves an error of about 2 meV per atom in an insulator, and up to 20 in a metal. Where both functionals give a crystal no moments and a gap of over 0.15 eV, and r²SCAN shows that the coarser mesh displaces its structure, that is corrected in the same way.", "caveats": ["HSEsol keeps HSE06's screening length, which HSE06's authors chose partly by its agreement with 13 solids' measured band gaps, and this crystal may have been among them."]}, "caution": "Some of these results are doubtful; see the notes after them.", "structure": {"cell": {"a": 5.72, "c": 10.22}, "sites": [["Mn", "2b", "1/3", "2/3", 0], ["Mn", "2b", "1/3", "2/3", 0.4395], ["Mo", "6c", 0.1452, 0.8548, 0.7029], ["O", "2a", 0, 0, 0.0659], ["O", "2b", "1/3", "2/3", 0.8033], ["O", "6c", 0.1642, 0.8358, 0.3165], ["O", "6c", 0.4879, 0.5121, 0.5938]], "relaxed_in": "HSEsol", "starting_structure": "a measured one from the Crystallography Open Database", "before_relaxation": {"space_group": "P6_3mc", "cell": {"a": 5.8, "c": 10.242}, "sites": [["Mn", "2b", "1/3", "2/3", 0], ["Mn", "2b", "1/3", "2/3", 0.4382], ["Mo", "6c", 0.1459, 0.8541, 0.702], ["O", "2a", 0, 0, 0.0642], ["O", "2b", "1/3", "2/3", 0.8036], ["O", "6c", 0.1646, 0.8354, 0.3166], ["O", "6c", 0.4874, 0.5126, 0.5918]]}}, "values": {"volume_Å3_per_atom": 11.14, "density_g_per_cm3": 6.03, "formation_energy_eV_per_atom": -2.066, "band_gap_eV": 2.51, "least_direct_gap_eV": 2.56, "magnetic_order": "ferrimagnetic", "net_spin_moment_μB_per_formula_unit": 0.0, "largest_atomic_spin_moment_μB": 4.15}, "measured": ["Measured at an unlisted temperature: a = 5.800 Å and c = 10.242 Å (Abe et al., Journal of Solid State Chemistry, 2009; COD 1563739). The relaxed volume is 3.0% smaller. In the measured cell, the relaxed fractional coordinates put every atom within 0.02 Å of its measured place."], "notes_on_the_results": {"notes": ["Relaxed Mn₂Mo₃O₈: space group P6_3mc, 26 atoms in the primitive cell, 11.14 Å³ per atom, 6.03 g/cm³", "Neighbours: Mn1 has 4 O at 2.01 Å [MnO₄ tetrahedron, angles 99 to 118°]. Mn2 has 6 O (3 at 2.09 and 3 at 2.20 Å) [MnO₆ octahedron, angles 74 to 99°]. Mo has 6 O at 1.93 to 2.13 Å and 2 Mo at 2.49 Å [MoO₆ octahedron, uneven bonds, angles 78 to 101°]. O1 has 3 Mo at 2.01 Å. O2 has 1 Mn at 2.01 Å and 3 Mo at 2.13 Å. O3 has 2 Mo at 1.93 Å and 1 Mn at 2.09 Å. O4 has 2 Mn at 2.01 and 2.20 Å and 2 Mo at 2.05 Å. The shortest Mn–Mo distance is 3.27 Å and Mn–Mn 3.36 Å.", "DFT ends in this structure from the starting structure. From a learned potential's guess it ends in another form, which isn't clearly lower. The other start was tried in r²SCAN alone.", "Formation energy: −2.066 eV per atom, from antiferromagnetic δ-Mn (space group Im-3m, not its usual form), bcc Mo (space group Im-3m) and O₂ molecules.", "Magnetism: ferrimagnetic, with no net moment. Spins are opposed in all of the Mn1–Mn2 pairs at 3.36 Å and in all at 4.49 Å. The moments within atomic spheres, whose radii are about 0.4 of each atom's shortest bond and so grow with it, are Mn1 4.00, Mn2 −4.15 μB. r²SCAN searched the magnetic orders from ten collinear starts, and its best with opposed spins was then relaxed in HSEsol, as were parallel spins. In HSEsol it lies 23 meV per Mn below them. In r²SCAN itself, the best order with opposed spins lies 19.7 meV per Mn below parallel spins.", "r²SCAN had relaxed the crystal to 11.39 Å³ per atom.", "Band gap (HSEsol): 2.51 eV, from the top of the valence bands at M in the spin of the negative moments to the bottom of the conduction bands at M in the other. The least direct gap within one spin is 2.56 eV, at M. On this structure r²SCAN's gap is 1.23 eV, and its least direct gap within one spin is 1.28 eV."]}, "run_times": {"this_calculation": ["r²SCAN single point, 25 runs (26 atoms, spin-polarised): from 12 s (32 k-points, light settings) to 31 s (48 k-points) on 4 vCPUs (AMD EPYC), summing to 8.2 min.", "r²SCAN single point, 36 runs (spin-polarised): from 9 s (26 atoms, 75 k-points, light settings) to 58 s (52 atoms, 54 k-points, light settings) on 16 vCPUs, summing to 17 min.", "r²SCAN relaxation, 11 runs (spin-polarised): from 14 s (26 atoms, 75 k-points, 7 steps) to 1.9 min (52 atoms, 45 k-points, 13 steps) on 16 vCPUs, summing to 9.2 min.", "HSEsol single point, 5 runs (26 atoms, 32 k-points, spin-polarised): 91 s to 3.6 min each on 16 vCPUs, summing to 11 min.", "PBEsol+U single point, 2 runs (26 atoms, 18 k-points, spin-polarised): 12 s each on 4 vCPUs (AMD EPYC).", "HSEsol relaxation, 2 runs (26 atoms, 32 k-points, spin-polarised, 8 steps): 10 to 18 min each on 16 vCPUs.", "r²SCAN single point with band energies, 2 runs (26 atoms, 196 k-points, spin-polarised): 28 s (bands at 17 k-points) and 57 s (bands at 40 k-points) on 16 vCPUs (AMD EPYC).", "Together these used 18 vCPU-hours."]}}